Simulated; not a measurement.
{"formula": "LaLuO3", "space_group": "R-3", "property": "large polarons", "method": {"name": "r²SCAN, by Fröhlich's model and Feynman's solution of it, from the band masses, the Born charges and the vibrations at Γ", "program": "dft", "known_error": "In our tests on six simple semiconductors and halides, the electrons' coupling lay within 20% of the value that follows from measurements in five (listed by Devreese, arXiv:cond-mat/0004497) and was half of it in CuCl (whose measured phonon we took from memory), and holes, edges of d or f bands and compounds of Pb, Bi or Po weren't tested."}, "notes": ["r²SCAN puts lutetium's filled 4f level too high, which may make the holes too heavy. In our tests on 66 wide-gap oxides of Lu, their conductivity mass in r²SCAN was typically 1.5 times that on HSE06's bands, and in 20 it was over twice that.", "Masses are in electron masses, at the polar phonons' energy from each band edge, and α is the Fröhlich coupling. The model leaves out short-range forces, which can trap a carrier whatever its α.", "Here k is in the reciprocal vectors of the cell that is given.", "The remaining notes are on the crystal's structure and ground state.", "The gap in r²SCAN is typically 20 to 30% too narrow, by our tests."], "caution": "The crystal's structure or ground state is in some doubt; see the notes after the results.", "values": {"electron_frohlich_coupling": 2.21, "electron_polaron_binding_meV": 152, "electron_polaron_mass_m_e": 1.1, "hole_frohlich_coupling": 3.86, "hole_polaron_binding_meV": 271, "hole_polaron_mass_m_e": null, "mean_longitudinal_polar_phonon_meV": 67}, "structure": {"cell": {"a": 5.89, "c": 15.474}, "sites": [["La", "6c", 0, 0, 0.1321], ["Lu", "6c", 0, 0, 0.3516], ["O", "18f", 0.0273, 0.3038, 0.2538]], "relaxed_in": "r²SCAN", "starting_structure": "a calculated one from the Open Quantum Materials Database"}, "ground_state": {"method": "r²SCAN", "program": "dft", "energy_above_hull_meV_per_atom": 74, "magnetic_order": "none"}, "notes_on_the_results": {"notes": ["ε∞ is 4.14 and ε₀ is 18.6, and 1/ε∞ − 1/ε₀, as a mean over directions, is 0.188. The longitudinal polar modes that screen most lie at about 69 meV.", "Electrons, at Γ: the conductivity mass is 0.70, and α uses ⟨√m⟩² = 0.67. Summed over the polar modes, α is 2.21, and with a mean phonon of 67 meV the length √(ħ/2mω) is 9.2 Å. The polaron is bound by 152 meV, and its mass is 1.1.", "Holes, at a point near k = (0.03, 0.47, 0.59): the conductivity mass is 2.1, and α uses ⟨√m⟩² = 2.0. Summed over the polar modes, α is 3.86, and with a mean phonon of 66 meV the length √(ħ/2mω) is 5.3 Å. The polaron is bound by 271 meV, and its mass is 5.7. With the band's anisotropy, the coupling adds to the polaron's mass, to first order, as α = 4.30 would in a round band. By direction and band, the masses run from about 1.3 to 7.5 or more, so one mass stands for them only roughly. So heavy a carrier, with so short a length, may really be a small polaron, which this model doesn't describe. The band is no ellipsoid, and by a rough estimate its warping could change the polaron's mass by over a fifth. So the polaron's mass counts as no value.", "Each band within 0.12 eV of an edge is calculated out to 0.4 Å⁻¹ from it, and interpolated smoothly between the calculated directions. The conductivity mass is from the carriers' mean squared speed in those bands, by Boltzmann's weights. Their kT is set to two fifths of the phonons' energy, so that a parabolic band's current would be carried at that energy.", "For the coupling and the range of masses, a band is taken as a parabola in each direction, which understates α and the polaron's mass where it flattens further out. Where it doesn't reach the phonons' energy, the parabola is fitted where it comes nearest to that, and is rough. In the coupling, a split-off band counts by its Boltzmann factor at 300 K, or is left out if it's over 0.04 eV away and flat in some direction. A polaron's mass is the conductivity mass times the factor that Feynman's whole solution gives for the ellipsoid that best fits its band.", "The remaining notes are on the crystal's structure and ground state.", "The crystal lies 74 meV per atom above another structure of this formula, one from the Materials Project in space group Pnma."]}, "run_times": {"this_property": ["r²SCAN DFPT Γ-point phonons, permittivity and Born charges with their ground state (10 atoms, 4×4×4 k-mesh, further k-points of its own for the field's response): 39 s on 16 vCPUs (AMD EPYC).", "r²SCAN single point with band energies, 2 runs (10 atoms, 4×4×4 k-mesh): 4 s (bands at 1 k-point) and 9 s (bands at 77 k-points) on 4 vCPUs (AMD EPYC).", "r²SCAN single point with band energies (10 atoms, 4×4×4 k-mesh, bands at 393 k-points): 11 s on 16 vCPUs (AMD EPYC).", "r²SCAN single point with band energies (10 atoms, 4×4×4 k-mesh, bands at 393 k-points): 33 s on 4 vCPUs (Intel Xeon).", "Together these used 16 vCPU-minutes."]}}